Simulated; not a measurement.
{"formula": "TaNb2V", "space_group": "P4/mmm", "property": "electric field gradients and quadrupole couplings", "method": {"name": "r²SCAN", "program": "dft", "known_error": "In our tests on 74 crystals, none a known magnet or with a U, 83 quadrupole couplings lay typically 10% from the measured ones, but small ones can be far off, and in four salts with nearly degenerate d orbitals Fe's Mössbauer splittings were mostly 1.6 to 3 times too large."}, "notes": ["The gradients are for atoms at rest. Vzz is the tensor's principal value of largest size. A coupling is the size of eQVzz/h, for the isotope's tabulated quadrupole moment Q (Stone, IAEA, INDC(NDS)-0833, 2021).", "Spin–orbit coupling is left out, which can move the gradients at and beside Ta. In our tests it moved some heavy elements' by next to nothing, and Bi's in Bi₂Se₃ by over half.", "The gradients are those of the magnetic state, whose order, uneven filling of the orbitals or slight distortion can give a site a gradient or an asymmetry that the structure's symmetry forbids. Where it makes a site's atoms differ, the largest is given. An NQR line leaves out the hyperfine field of that order, which would split it.", "The remaining notes are on the crystal's structure and ground state.", "r²SCAN can give a metal moments that are too large, or that the real one lacks, and can choose the wrong order."], "caution": "Some of these results are doubtful; see the notes after them.", "structure": {"cell": {"a": 3.273, "c": 6.424}, "sites": [["Ta", "1a", 0, 0, 0], ["Nb", "2h", 0.5, 0.5, 0.258], ["V", "1b", 0, 0, 0.5]], "relaxed_in": "r²SCAN", "starting_structure": "a calculated one from the Alexandria database"}, "values": {"sites": {"Ta": {"Vzz_1e21_V_per_m2": -1.47, "asymmetry": 0.0, "isotope": "181Ta", "quadrupole_coupling_size_MHz": 112, "highest_NQR_line_MHz": 24.1}, "Nb": {"Vzz_1e21_V_per_m2": 0.69, "asymmetry": 0.0, "Vzz_axis": "along c (towards a neighbouring Nb)", "isotope": "93Nb", "quadrupole_coupling_size_MHz": 5.3, "highest_NQR_line_MHz": 0.884}, "V": {"Vzz_1e21_V_per_m2": -0.4, "asymmetry": 0.0, "isotope": "51V", "quadrupole_coupling_size_MHz": 0.5, "highest_NQR_line_MHz": 0.107}}}, "ground_state": {"method": "r²SCAN", "program": "dft", "energy_above_hull_meV_per_atom": 79, "magnetic_order": "antiferromagnetic"}, "notes_on_the_results": {"notes": ["By Löwdin's projections, Nb's d orbitals hold 4.44 electrons, and dxy + dx²−y² − (dxz + dyz)/2 − dz² is 0.00, with z along the axis of Vzz. These counts move charge from anions to cations, so they compare only between sites with like neighbours, and to about 0.03 electron. A positive imbalance makes Vzz more positive, but uneven p orbitals, which aren't counted, often outweigh it.", "At Ta and V, a coarser mesh of k-points may change the gradient by up to a quarter, or by 0.04 × 10²¹ V/m² where it is small."]}, "run_times": {"this_property": ["r²SCAN single point with electric field gradients, 2 runs (8 atoms, spin-polarised): 18 s (1,600 k-points) and 29 s (3,087 k-points) on 16 vCPUs (AMD EPYC).", "r²SCAN single point (8 atoms, 800 k-points, spin-polarised): 30 s on 4 vCPUs (AMD EPYC).", "Together these used 15 vCPU-minutes."]}}